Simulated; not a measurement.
{"formula": "BaCu2Se2", "space_group": "Pnma", "property": "point defect", "of": {"defect": "interstitial H"}, "method": {"name": "HSE06 supercell at one k-point, with the atoms held where r²SCAN left them after a search in PBEsol, and corrected for its size", "program": "VASP 6.6.1, with our DFT code for the band gap and the permittivities, and pydefect 0.10.1 for the correction", "known_error": "Hydrogen's levels were 0.09 eV from measured ones on average in eight semiconductors."}, "notes": ["Charges from +1 to −1 were calculated, in a supercell of 60 atoms whose images lie 9.6 Å apart. There, at one mean-value k-point, away from Γ, VASP relaxed 13 defect structures with PBEsol, and then, with r²SCAN, the best at each charge that the defect held. A relaxation stops, often at its first step in the second functional, once it is predicted to gain under 4 meV more in the first or 8 meV in the second, and that gain is counted. One that runs out of steps may have up to 50 meV left. The size correction (after Kumagai and Oba) uses a static permittivity of 15.8 to 17.5 by axis.", "Only its likeliest places were calculated, so a lower one may have been missed. Only the nearest neighbours are listed, so longer bonds may be left out.", "The remaining notes are on the crystal's structure and ground state.", "r²SCAN puts Cu's and Ag's filled d levels too high, so such a compound's gap is typically 0.6 to 1.1 eV too narrow, and can close."], "caution": "Some of these results are doubtful; see the notes after them.", "values": {"host_band_gap_eV": 1.69, "stable_charges": [1, 0, -1], "transition_levels": [{"charges": "+1/0", "above_valence_band_eV": 0.51, "below_conduction_band_eV": 1.18}, {"charges": "0/-1", "above_valence_band_eV": 0.66, "below_conduction_band_eV": 1.03}]}, "structure": {"cell": {"a": 9.576, "b": 4.198, "c": 10.783}, "sites": [["Ba", "4c", 0.2414, 0.25, 0.1772], ["Cu", "4c", 0.0555, 0.25, 0.8885], ["Cu", "4c", 0.0783, 0.25, 0.4572], ["Se", "4c", 0.341, 0.25, 0.4608], ["Se", "4c", 0.4788, 0.25, 0.8309]], "relaxed_in": "r²SCAN", "starting_structure": "a measured one from the Crystallography Open Database"}, "ground_state": {"method": "r²SCAN", "program": "our DFT code", "energy_above_hull_meV_per_atom": 1, "magnetic_order": "none"}, "notes_on_the_results": {"notes": ["VASP then ran HSE06 on three of the defect's structures and on the perfect cell, with the atoms held. Those are the states that were stable in r²SCAN or might become so, and the hybrid hasn't tested any other charge. The valence-band top is the perfect cell's highest level, moved by r²SCAN's step from its k-point to the true top, and the gap of 1.7 eV is HSE06's by our DFT code.", "As the Fermi level rises through the gap, the defect's charge goes from +1 to 0, then −1. (+1/0) lies 0.51 eV above the valence-band top and 1.18 eV below the conduction-band bottom. (0/−1) lies 0.66 eV above the valence-band top and 1.03 eV below the conduction-band bottom.", "Counting from the valence-band top, the study from r²SCAN's energies, in the same gap, has (+1/0) at 0.52 eV; (0/−1) at 0.86 eV.", "At a charge of +1, it has 1 Se at 1.66 Å and 1 Cu at 1.69 Å. At a charge of 0, with one unpaired electron and 40% of the atoms' spin on one Cu, it has 1 Cu at 1.58 Å. At a charge of −1, it has 1 Cu at 1.61 Å and 2 Ba at 2.32 to 2.35 Å.", "At a charge of +1, HSE06 leaves a force of 0.8 eV/Å, net of any in the perfect cell, on an atom, so that state might gain up to some tenths of an eV by relaxing.", "The charge 0 is stable by only 0.08 eV, which is within this method's error, so it may not be stable at all.", "The remaining notes are on the crystal's structure and ground state.", "An estimate puts this formula's other structure higher. It rests on a stored DFT result in our DFT code's r²SCAN+D3, shifted by a fit to the scale of our DFT code's r²SCAN. Only the shift depends on a structure that a learned potential relaxed."]}, "run_times": {"this_property": ["Our DFT code, r²SCAN single point (20 atoms, 24 k-points): 17 s on 4 vCPUs (AMD EPYC).", "Our DFT code, HSE06 single point (20 atoms, 63 k-points): 2.5 min on 32 vCPUs (AMD EPYC).", "Our DFT code, r²SCAN single point with band energies (20 atoms, 63 k-points, bands at 4 k-points): 33 s on 4 vCPUs (AMD EPYC).", "Our DFT code, r²SCAN DFPT Γ-point phonons, permittivity and Born charges with their ground state (20 atoms, 60 k-points, 220-point k-mesh for the density and further k-points of its own for the field's response): 11 min on 16 vCPUs (AMD EPYC).", "pydefect, finite-size charge corrections, 15 runs: 2 to 4 s each on 4 vCPUs (Intel Xeon), summing to 42 s.", "Its runs, timed or not, include those on the perfect crystal, and the semilocal search for the defect's structures."]}}